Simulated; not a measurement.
{"material": "amorphous SiO₂/largely crystalline HfO₂ with an oxide layer of 50% Ga and 50% Li", "family": "dipole layers between amorphous silica and largely crystalline hafnia", "design": {"dopant": "Li", "codopant": "Ga", "share": 50}, "added_cations_1e14_per_cm2": {"Ga": 3.63, "Li": 3.63}, "method": "Learned potentials made this structure. NEP89 quenched the two films, and PET-MAD relaxed them, and then, with every mass set to 25 u, melted the middle of the stack at 5000 K, held it at 3200 K for 4.5 ps, cooled it to 1400 K in 9 ps and then to 100 K, and relaxed it. r²SCAN at 500 eV (PAW, Γ point, dipole correction) then relaxed it for up to 12 steps, towards 0.12 eV/Å. Atoms tagged 0 stayed where the potentials put them, and those tagged 2 moved as one body. The undoped stacks' and crystalline oxides' values were calculated beforehand in the DFT code, with the same PAW files. A threshold shift is the vacuum step of a blank, which is the same stack with a layer of HfO₂, less this stack's.", "check_against_measurements": "This method missed its check: for six elements, differences between mean shifts were 0.32 V off, where 0.25 was allowed and predicting no change gives 0.44. That supports a large change's direction, and not its size. The other quantities are unchecked. No measured shift was compared for Ga. No measured shift was compared for Li.", "limits": "There is no silicon channel, gate metal or fixed charge, and the layer was put at the interface by hand. The potentials have no explicit long-range electrostatics. PET-MAD's energies favour large dipoles more than r²SCAN's do, so it probably exaggerates differences between layers. The slab's free faces can set its gap. The melt's height is fixed by an assumed volume for each oxide, which the added thickness mostly repeats.", "note": "This is one small glass. Its step scatters from glass to glass by 0.6 to 1.2 V, depending on the layer, so only the mean of many is a prediction. A state's shares are as the DFT code divides it among the atoms, and another division would give other shares.", "zero_of_the_shifts": "The blank only adds HfO₂ to HfO₂, which should shift nothing, yet its vacuum step lies 0.26 ± 0.05 V from that of the stack with no layer, for an unknown cause. So the zero of these shifts is unsure by about that much, and those from the blank were mostly more negative than the measured ones.", "threshold_shift_of_all_cells_V": {"mean": -0.603, "standard_error": 0.082, "cells": 127, "mean_from_the_stack_with_no_layer": -0.336}, "r2SCAN": {"vacuum_step_hafnia_less_silica_eV": -1.468, "slab_gap_eV": 3.443, "highest_filled_state_shares": {"O": 0.95, "Si": 0.03, "Hf": 0.0, "Li": 0.02, "Ga": 0.0}, "lowest_empty_state_shares": {"O": 0.4, "Si": 0.0, "Hf": 0.6, "Li": 0.0, "Ga": 0.0}, "threshold_shift_V": 0.116, "largest_force_left_eV_per_angstrom": 0.048, "dopants": {"Ga": {"effective_coordination_number": 4.11, "oxygen_bond_angstrom": 1.855, "share_of_its_oxygens_on_Si": 0.38, "share_of_its_oxygens_on_Hf": 0.62}, "Li": {"effective_coordination_number": 2.67, "oxygen_bond_angstrom": 1.978, "share_of_its_oxygens_on_Si": 0.78, "share_of_its_oxygens_on_Hf": 0.22}}, "Si_O_Si_bridges": 42, "oxygens_on_one_Si": 12, "O_O_bonds": 0}, "structure_from_the_learned_potentials": {"cell_angstrom": [10.5, 10.5, 28.0], "elements": "O O O O Si O O Si O Si O Si O O O O O Si Si O O Si Si Si O Si O O O Si O O O Si Si O O O Si O Si O O Si O Si O O Si O O O O O Si O O O O O O Si O Si Si O O O Si O O Si O O Hf O O O O O Hf O Hf Hf O O O Hf Hf O Hf Hf O O Hf Hf O O O O O O O O O Hf O O Hf Hf O O O O O O O Hf O O O Hf Hf Hf O Hf Hf O O O Hf O O O Hf O O O Hf O Hf O Hf O Li O O Li Ga O O Ga Ga O O Li O O Li Ga", "tags": "1110101011001110101010100111111101010000011100000000000110011100111100011122121222121121222221111111221212212122121121211121112222122112211121221111111111111111", "positions_angstrom": [[3.411, 3.347, 15.482], [7.584, 8.056, 9.803], [8.445, 4.025, 13.811], [5.884, 2.443, 5.591], [10.004, 2.686, 10.45], [0.564, 1.267, 5.506], [7.193, 1.838, 13.031], [8.22, 1.629, 8.391], [8.939, 5.901, 9.09], [4.917, 4.957, 10.104], [4.979, 0.571, 7.356], [3.121, 4.092, 7.773], [7.004, 9.967, 11.461], [0.713, 9.205, 10.136], [1.252, 7.91, 12.451], [8.508, 2.124, 5.351], [9.292, 8.606, 11.628], [9.2, 8.319, 5.968], [1.45, 8.116, 9.148], [8.0, 7.351, 5.362], [5.579, 1.166, 9.792], [5.835, 0.018, 8.609], [7.725, 8.559, 11.334], [1.862, 1.843, 8.868], [3.276, 1.653, 5.722], [4.373, 7.75, 9.193], [8.553, 2.264, 9.817], [3.573, 4.869, 9.109], [0.635, 7.566, 15.05], [1.743, 7.301, 13.89], [9.707, 2.684, 12.033], [0.868, 6.646, 9.578], [7.012, 6.582, 7.639], [10.184, 5.684, 10.156], [3.934, 6.487, 6.26], [2.96, 8.348, 9.64], [9.583, 1.3, 7.587], [5.411, 6.386, 5.566], [4.66, 1.943, 6.54], [0.157, 7.94, 5.319], [6.974, 6.236, 6.038], [0.308, 10.332, 12.723], [3.094, 1.776, 9.898], [9.989, 10.491, 14.144], [1.915, 0.639, 7.776], [9.534, 1.0, 5.984], [1.792, 3.168, 7.905], [2.84, 7.321, 5.401], [8.152, 7.243, 8.599], [7.395, 0.229, 8.203], [2.162, 9.77, 5.515], [4.149, 7.168, 7.702], [7.429, 4.682, 5.719], [3.195, 5.057, 6.485], [1.643, 8.293, 5.898], [4.541, 1.238, 12.218], [4.787, 6.636, 10.299], [9.048, 9.944, 5.717], [7.467, 2.858, 7.633], [9.625, 5.802, 11.623], [4.595, 3.576, 11.02], [8.618, 2.499, 13.258], [4.41, 3.12, 7.63], [1.981, 0.748, 6.131], [4.482, 1.966, 10.733], [0.593, 1.663, 9.866], [5.371, 9.039, 9.006], [0.055, 4.109, 9.92], [7.337, 3.072, 6.024], [9.196, 7.953, 7.571], [1.437, 8.235, 7.495], [0.321, 9.024, 11.723], [7.21, 0.444, 18.22], [0.554, 9.078, 18.827], [2.253, 0.566, 22.253], [0.501, 6.965, 22.678], [0.639, 3.486, 15.403], [2.257, 9.813, 20.669], [4.27, 0.509, 18.24], [5.754, 9.82, 20.666], [9.252, 0.568, 22.251], [5.754, 7.294, 20.866], [9.096, 9.873, 18.531], [5.753, 0.57, 22.25], [7.616, 3.39, 19.104], [1.948, 5.73, 16.724], [5.753, 2.043, 20.86], [3.951, 2.126, 16.978], [7.505, 8.407, 21.15], [7.504, 4.525, 22.623], [5.753, 5.82, 22.254], [0.505, 3.153, 21.151], [4.005, 4.524, 22.626], [8.742, 3.439, 16.816], [7.5, 7.258, 17.265], [4.259, 9.158, 15.447], [0.539, 3.581, 18.903], [9.336, 5.952, 16.82], [6.492, 4.849, 10.012], [3.746, 3.352, 18.735], [0.504, 4.523, 22.623], [9.254, 7.288, 20.857], [5.751, 8.523, 16.839], [7.507, 6.967, 22.676], [7.512, 5.922, 18.774], [7.504, 3.157, 21.149], [2.254, 7.286, 20.863], [6.492, 5.34, 16.611], [4.002, 8.405, 21.153], [9.424, 4.755, 18.56], [7.504, 9.775, 22.624], [0.502, 9.772, 22.62], [0.51, 0.08, 15.4], [2.254, 2.036, 20.862], [1.957, 1.294, 17.45], [3.947, 8.678, 19.122], [4.002, 6.966, 22.681], [5.782, 4.638, 18.432], [9.255, 2.039, 20.862], [7.457, 8.568, 19.009], [4.185, 5.822, 18.569], [2.356, 5.025, 18.607], [4.003, 3.156, 21.151], [8.13, 4.942, 15.54], [9.499, 1.14, 17.733], [2.442, 9.967, 18.471], [2.253, 5.816, 22.255], [5.753, 4.572, 20.668], [4.003, 1.716, 22.677], [4.005, 9.774, 22.627], [0.316, 1.819, 16.38], [7.502, 1.717, 22.675], [9.251, 9.816, 20.666], [4.024, 0.597, 15.489], [5.668, 9.649, 18.586], [9.254, 4.566, 20.665], [0.503, 1.714, 22.681], [0.544, 6.208, 18.748], [0.668, 7.484, 17.031], [1.821, 5.655, 13.746], [9.253, 5.819, 22.249], [7.651, 6.967, 15.167], [0.504, 8.402, 21.149], [2.256, 4.565, 20.67], [7.63, 5.683, 11.544], [5.845, 9.504, 14.094], [8.72, 9.541, 14.254], [0.014, 4.978, 12.987], [7.62, 2.162, 17.713], [7.147, 7.482, 12.398], [9.208, 8.458, 17.128], [2.068, 4.594, 15.247], [6.125, 0.378, 12.744], [2.444, 8.747, 16.908], [9.441, 1.572, 14.342], [7.658, 4.44, 8.806], [3.173, 7.996, 14.292], [5.865, 2.806, 17.23], [3.777, 1.882, 13.997], [7.375, 8.343, 14.025]]}, "structure_after_r2SCAN": {"cell_angstrom": [10.5, 10.5, 28.0], "elements": "O O O O Si O O Si O Si O Si O O O O O Si Si O O Si Si Si O Si O O O Si O O O Si Si O O O Si O Si O O Si O Si O O Si O O O O O Si O O O O O O Si O Si Si O O O Si O O Si O O Hf O O O O O Hf O Hf Hf O O O Hf Hf O Hf Hf O O Hf Hf O O O O O O O O O Hf O O Hf Hf O O O O O O O Hf O O O Hf Hf Hf O Hf Hf O O O Hf O O O Hf O O O Hf O Hf O Hf O Li O O Li Ga O O Ga Ga O O Li O O Li Ga", "tags": "1110101011001110101010100111111101010000011100000000000110011100111100011122121222121121222221111111221212212122121121211121112222122112211121221111111111111111", "positions_angstrom": [[3.482, 3.599, 15.285], [7.582, 8.156, 9.726], [8.3, 4.207, 13.666], [5.884, 2.443, 5.591], [10.018, 2.766, 10.416], [0.564, 1.267, 5.506], [7.176, 1.987, 12.871], [8.22, 1.629, 8.391], [8.91, 5.94, 9.189], [4.901, 4.993, 10.097], [4.979, 0.571, 7.356], [3.121, 4.092, 7.773], [7.102, 10.097, 11.365], [0.694, 9.362, 9.997], [1.352, 8.201, 12.291], [8.508, 2.124, 5.351], [9.34, 8.659, 11.537], [9.2, 8.319, 5.968], [1.437, 8.187, 9.13], [8.0, 7.351, 5.362], [5.591, 1.206, 9.763], [5.835, 0.018, 8.609], [7.769, 8.663, 11.239], [1.862, 1.843, 8.868], [3.276, 1.653, 5.722], [4.347, 7.767, 9.191], [8.568, 2.32, 9.795], [3.562, 4.884, 9.1], [0.75, 7.813, 14.855], [1.856, 7.546, 13.694], [9.715, 2.836, 11.993], [0.845, 6.739, 9.601], [7.012, 6.582, 7.639], [10.206, 5.75, 10.201], [3.934, 6.487, 6.26], [2.945, 8.387, 9.638], [9.583, 1.3, 7.587], [5.411, 6.386, 5.566], [4.66, 1.943, 6.54], [0.157, 7.94, 5.319], [6.974, 6.236, 6.038], [0.236, 10.577, 12.533], [3.099, 1.786, 9.882], [9.998, 10.738, 13.997], [1.915, 0.639, 7.776], [9.534, 1.0, 5.984], [1.792, 3.168, 7.905], [2.84, 7.321, 5.401], [8.152, 7.243, 8.599], [7.395, 0.229, 8.203], [2.162, 9.77, 5.515], [4.149, 7.168, 7.702], [7.429, 4.682, 5.719], [3.195, 5.057, 6.485], [1.643, 8.293, 5.898], [4.537, 1.286, 12.161], [4.748, 6.658, 10.307], [9.048, 9.944, 5.717], [7.467, 2.858, 7.633], [9.721, 5.84, 11.695], [4.574, 3.614, 11.006], [8.562, 2.689, 13.156], [4.41, 3.12, 7.63], [1.981, 0.748, 6.131], [4.487, 2.009, 10.687], [0.599, 1.715, 9.877], [5.346, 9.056, 9.017], [0.07, 4.183, 9.882], [7.337, 3.072, 6.024], [9.196, 7.953, 7.571], [1.437, 8.235, 7.495], [0.324, 9.23, 11.59], [7.311, 0.736, 17.933], [0.652, 9.385, 18.613], [2.357, 0.894, 22.03], [0.605, 7.293, 22.454], [0.692, 3.778, 15.006], [2.361, 10.141, 20.445], [4.353, 0.835, 18.087], [5.858, 10.148, 20.442], [9.356, 0.896, 22.028], [5.858, 7.621, 20.643], [9.198, 10.182, 18.308], [5.857, 0.898, 22.026], [7.716, 3.674, 18.876], [2.027, 5.974, 16.507], [5.857, 2.371, 20.636], [4.055, 2.39, 16.769], [7.608, 8.735, 20.926], [7.608, 4.853, 22.399], [5.857, 6.148, 22.03], [0.609, 3.481, 20.928], [4.109, 4.852, 22.402], [8.883, 3.736, 16.607], [7.586, 7.553, 17.086], [4.296, 9.389, 15.31], [0.648, 3.886, 18.685], [9.466, 6.242, 16.623], [6.477, 4.889, 10.004], [3.875, 3.663, 18.529], [0.607, 4.851, 22.399], [9.358, 7.616, 20.633], [5.826, 8.78, 16.667], [7.61, 7.295, 22.452], [7.63, 6.219, 18.585], [7.608, 3.485, 20.925], [2.357, 7.614, 20.639], [6.595, 5.612, 16.434], [4.106, 8.733, 20.929], [9.532, 5.056, 18.346], [7.608, 10.103, 22.4], [0.606, 10.1, 22.396], [0.594, 0.372, 15.185], [2.358, 2.364, 20.638], [2.039, 1.606, 17.2], [4.039, 8.997, 18.898], [4.105, 7.294, 22.458], [5.867, 4.907, 18.222], [9.359, 2.367, 20.638], [7.556, 8.895, 18.798], [4.296, 6.131, 18.337], [2.476, 5.336, 18.392], [4.107, 3.484, 20.927], [8.21, 5.234, 15.346], [9.619, 1.44, 17.513], [2.526, 10.283, 18.251], [2.357, 6.144, 22.031], [5.857, 4.899, 20.444], [4.107, 2.044, 22.454], [4.109, 10.102, 22.403], [0.39, 2.142, 16.12], [7.606, 2.045, 22.451], [9.355, 10.144, 20.442], [4.146, 0.85, 15.334], [5.761, 9.967, 18.37], [9.358, 4.894, 20.441], [0.607, 2.042, 22.457], [0.669, 6.521, 18.554], [0.72, 7.752, 16.826], [1.976, 5.915, 13.527], [9.357, 6.147, 22.025], [7.768, 7.231, 15.016], [0.608, 8.73, 20.925], [2.36, 4.893, 20.446], [7.683, 5.755, 11.601], [5.897, 9.683, 13.965], [8.752, 9.773, 14.143], [0.242, 4.955, 12.966], [7.732, 2.458, 17.466], [7.167, 7.609, 12.308], [9.302, 8.746, 16.931], [2.173, 4.86, 15.028], [6.159, 0.497, 12.614], [2.551, 9.053, 16.691], [9.387, 1.798, 14.274], [7.705, 4.392, 8.891], [3.279, 8.238, 14.101], [5.972, 3.082, 17.006], [3.866, 2.106, 13.841], [7.42, 8.571, 13.877]]}, "run_times": ["melt and quench of 2 cells with the learned potential PET-MAD, 64 runs (160 atoms): 3,092 to 6,317 s each on 4 vCPUs (AMD EPYC, Intel Xeon).", "r²SCAN relaxation, 128 runs (160 atoms): 94 to 675 s each on 16 vCPUs (AMD EPYC, Intel Xeon).", "HSE06 single point, 4 runs (160 atoms): 408 to 799 s each on 16 vCPUs (AMD EPYC, Intel Xeon)."]}